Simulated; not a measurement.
{"property": "local vibrational modes of a defect", "host": "germanium", "formula": "Ge", "defect": "N on a site of Ge paired with an interstitial O", "symbol": "N_Ge–O_i", "charge": "0", "space_group_of_the_host": "Fd-3m", "series": ["Local modes of an interstitial O paired with another defect, in germanium", "Local modes of N_Ge–O_i in germanium, by charge", "Local modes of N_Ge–O_i(0) across hosts"], "method": "Every value is calculated by DFT, and not measured, in the plane-wave PAW program VASP 6.6.1, and is in the meta-GGA r²SCAN unless it's under another method's name. The cell has 64 sites, on the measured lattice (at 298 K, doi:10.1107/S0021889875010965), with a shifted 2×2×2 k-mesh, a cutoff of 500 eV and the PAW files Ge_d, N_GW_new and O_GW_new. Each run began with a rough one in PBEsol. The form and spin that it starts from were the lowest at this charge in HSE06, in a search of many sites, shapes and spins in our DFT code, on an earlier build, in which this charge is stable for some Fermi levels. That leaves out states whose carrier spreads into the host's bands. Such a search misses a lower form in about 4% of cases. r²SCAN relaxed that start, and moved each light atom (O#1 and N#2) by ±0.02 Å along three axes. The other force constants began as the perfect supercell's in r²SCAN, with guessed springs for new bonds. Those that a local mode needs were then calculated, by further moves along it, until at least 95% of it lay along calculated moves. That analysis is by our own code. To compare methods, r²SCAN, the screened hybrid HSE06 and the GGAs PBEsol and RPBE were each set to relax the defect in a cell of 64 sites with one k-point, and to move it there along the highest of those modes, up to three (only the highest of a degenerate set), allowing for a small change in their shape. All keep that one lattice. Each method's own would change its values. There is no dispersion term, spin–orbit coupling, temperature or zero-point expansion of the lattice.", "lab_check": "For modes of heavier atoms, r²SCAN passed a check against 45 measured lines in semiconductors, with none in an oxide. It found no mode for one. Its harmonic values of the rest were 2.0% off on average and 9% at worst, and its changes between defects in one host were 8% off, with the right sign in 269 of the 270 that were over 3%. HSE06 was about 2% off, and PBEsol and RPBE 3 to 4% too low. Over both H and heavier atoms, 45 isotope shifts were 4.6% off. Most of the measured lines were read in abstracts, reviews and tables, and no mode in a gap of the host's bands was among them.", "known_error": "No larger cell was tried in this host. In silicon, a cell of this size with this k-mesh mostly gave wavenumbers up to 3% lower than one of 216 sites, and another structure for H beside Pt or Ag. Harder PAW files at 950 eV changed 115 defects' modes by 0.5% on average and 7% at most. Moving every atom changed three defects' by at most 0.2%. A mode near a band's edge can count as local in one cell and not in another, and one can be missed if it's weakly localised, above all in a gap, or if it lies mostly on a displaced neighbour. Under 1,000 cm⁻¹ HSE06's values, which come from its forces, are now and then rough. ", "definitions": "A local mode here lies outside the perfect crystal's phonon bands (over 1% above their top, or in a gap and 2.5% clear of them), and has at least 30% of its kinetic energy on the light atoms and their neighbours. The defect's other atoms may have modes of their own, which are given apart, and only where they were calculated and lie over 2% above the bands. The point group is that of the atoms within about 3 Å of the defect, to 0.05 Å. Modes that it makes degenerate are given as one, at their mean, since the cell's shape and its k-points can split them, and can lower the point group too. Wavenumbers are harmonic unless they're called anharmonic, and are for each element's commonest isotope. Whether a mode shows in infrared absorption or Raman scattering isn't calculated. A light atom's force constants and own wavenumbers are with every other atom held, along its three principal axes, and aren't lines of a spectrum. Its quartiles are those of the wavenumbers among which its kinetic energy along that axis is shared once all atoms move. Inside the host's bands these are rough, since they rest mostly on the perfect crystal's force constants, and are no sharp lines. A small v is a vacancy.", "notes": ["In the search this charge was stable over less than 0.15 eV of Fermi levels in HSE06, so it may not occur in equilibrium.", "A light atom's bond is 1.0% off that of the search, whose cell had 216 sites, so this cell may be too small for it.", "PBEsol has no values, as by our test it relaxed to another structure, or put the unpaired electrons elsewhere.", "RPBE has no values, as by our test it relaxed to another structure, or put the unpaired electrons elsewhere."], "structure_in_r²SCAN": {"shape": "One O lies between the sites, with 2 Ge at 1.76 to 1.80 Å. One N lies 0.60 Å from a 4-fold site of Ge, with 3 Ge at 1.92 to 1.99 Å. Those two atoms are 2.71 Å apart. Of the host's other atoms, these have drawn apart: Ge–Ge from 2.45 to 3.31 Å.", "point_group": "C1", "atoms_Å": {"O#1": "0.000 0.000 0.000", "N#2": "1.597 2.165 0.346", "Ge#3": "0.684 0.831 1.389", "Ge#4": "-1.244 -1.272 -0.292", "Ge#5": "2.955 3.136 1.315", "Ge#6": "0.507 3.001 -1.094", "Ge#7": "3.106 0.311 -1.418"}, "largest_force_left_eV/Å": 0.009}, "electrons_in_r²SCAN": {"net_spin_μB": 1, "moments_in_the_atoms'_spheres_μB": {"N#2": 0.1, "Ge#7": 0.24}, "least_gap_within_one_spin_at_the_k_point_eV": 0.44, "energies_of_other_net_spins_above_it_unrelaxed_with_64_sites_and_one_k_point_eV": {"3 μB": 0.95}}, "top_of_the_host's_phonon_bands_in_r²SCAN": "297 cm⁻¹, from the force constants of a perfect cell of 216 sites.", "local_modes": [{"r²SCAN_wavenumber_cm⁻¹": 837, "degeneracy": 1, "lies": "182% above the host's phonon bands", "motion": "O#1 moves to and fro between Ge#3 and Ge#4, lengthening one distance as it shortens the other: an asymmetric stretch.", "shares_of_its_kinetic_energy": {"O#1": 0.9, "Ge#3": 0.05, "Ge#4": 0.03}, "moves_for_a_longest_of_1": {"O#1": "-0.56 -0.61 -0.56", "N#2": "0.11 0.11 0.02", "Ge#3": "0.04 0.05 0.09", "Ge#4": "0.06 0.06 0.02"}, "changes_of_bonds_with_those_moves": {"O#1–Ge#3": 1.06, "O#1–Ge#4": -0.99, "N#2–Ge#3": 0.12, "N#2–Ge#5": -0.15}, "direction_of_O#1's_move": "2° from a ⟨111⟩ direction", "isotopes_in_r²SCAN": [{"change": "¹⁸O in place of ¹⁶O at O#1", "wavenumber_cm⁻¹": 794, "shift_cm⁻¹": -42.8}], "by_method_with_64_sites_and_one_k_point_cm⁻¹": {"r²SCAN": 848, "HSE06": 867}, "methods'_range_as_%_of_their_mean": 2.3}, {"r²SCAN_wavenumber_cm⁻¹": 634, "degeneracy": 1, "lies": "114% above the host's phonon bands", "shares_of_its_kinetic_energy": {"N#2": 0.9, "Ge#3": 0.04, "Ge#5": 0.04, "O#1": 0.03}, "moves_for_a_longest_of_1": {"O#1": "-0.03 -0.02 -0.15", "N#2": "-0.73 -0.68 -0.09", "Ge#3": "0.06 0.06 0.00", "Ge#5": "0.06 0.05 0.03"}, "changes_of_bonds_with_those_moves": {"O#1–Ge#3": 0.2, "N#2–Ge#3": -0.84, "N#2–Ge#5": 0.98, "N#2–Ge#6": -0.19}, "direction_of_N#2's_move": "5° from a ⟨110⟩ direction", "isotopes_in_r²SCAN": [{"change": "¹⁸O in place of ¹⁶O at O#1", "wavenumber_cm⁻¹": 633, "shift_cm⁻¹": -1.0}, {"change": "¹⁵N in place of ¹⁴N at N#2", "wavenumber_cm⁻¹": 615, "shift_cm⁻¹": -19.3}], "by_method_with_64_sites_and_one_k_point_cm⁻¹": {"r²SCAN": 621, "HSE06": 647}, "methods'_range_as_%_of_their_mean": 4.1}, {"r²SCAN_wavenumber_cm⁻¹": 539, "degeneracy": 1, "lies": "81% above the host's phonon bands", "shares_of_its_kinetic_energy": {"N#2": 0.9, "Ge#3": 0.05, "Ge#6": 0.02, "Ge#5": 0.02}, "moves_for_a_longest_of_1": {"O#1": "-0.04 -0.05 0.06", "N#2": "0.28 -0.43 0.86", "Ge#3": "0.02 0.06 -0.08", "Ge#5": "-0.04 -0.01 -0.05", "Ge#6": "-0.03 0.04 -0.05"}, "changes_of_bonds_with_those_moves": {"N#2–Ge#3": -0.72, "N#2–Ge#5": -0.47, "N#2–Ge#6": 1.02}, "direction_of_N#2's_move": "25° from a ⟨110⟩ direction", "isotopes_in_r²SCAN": [{"change": "¹⁵N in place of ¹⁴N at N#2", "wavenumber_cm⁻¹": 522, "shift_cm⁻¹": -16.2}], "by_method_with_64_sites_and_one_k_point_cm⁻¹": {"r²SCAN": 524, "HSE06": 559}, "methods'_range_as_%_of_their_mean": 6.6}, {"r²SCAN_wavenumber_cm⁻¹": 433, "degeneracy": 1, "lies": "46% above the host's phonon bands", "shares_of_its_kinetic_energy": {"O#1": 0.54, "Ge#3": 0.21, "Ge#4": 0.21, "N#2": 0.03}, "moves_for_a_longest_of_1": {"O#1": "0.47 0.40 -0.79", "N#2": "0.21 0.00 0.11", "Ge#3": "0.08 0.12 0.26", "Ge#4": "-0.20 -0.21 -0.02"}, "changes_of_bonds_with_those_moves": {"O#1–Ge#3": 0.54, "O#1–Ge#4": 0.77, "N#2–Ge#5": -0.25, "N#2–Ge#6": 0.22}, "direction_of_O#1's_move": "17° from a ⟨111⟩ direction", "isotopes_in_r²SCAN": [{"change": "¹⁸O in place of ¹⁶O at O#1", "wavenumber_cm⁻¹": 420, "shift_cm⁻¹": -13.0}, {"change": "¹⁵N in place of ¹⁴N at N#2", "wavenumber_cm⁻¹": 432, "shift_cm⁻¹": -0.4}]}], "light_atoms_in_r²SCAN": [{"atom": "O#1", "neighbours_Å": {"Ge#3": 1.757, "Ge#4": 1.803}, "angle_between_them_°": 137, "principal_axes": [{"axis": "-0.56 -0.61 -0.56", "force_constant_eV/Å²": 37.4, "own_wavenumber_cm⁻¹": 798, "quartiles_cm⁻¹": [840, 840, 840]}, {"axis": "-0.42 -0.37 0.83", "force_constant_eV/Å²": 7.17, "own_wavenumber_cm⁻¹": 349, "quartiles_cm⁻¹": [190, 430, 430]}, {"axis": "-0.71 0.70 -0.05", "force_constant_eV/Å²": 1.03, "own_wavenumber_cm⁻¹": 133, "quartiles_cm⁻¹": [80, 130, 140]}]}, {"atom": "N#2", "neighbours_Å": {"Ge#3": 1.923, "Ge#5": 1.93, "Ge#6": 1.991}, "principal_axes": [{"axis": "0.73 0.68 0.09", "force_constant_eV/Å²": 19.5, "own_wavenumber_cm⁻¹": 616, "quartiles_cm⁻¹": [630, 630, 630]}, {"axis": "-0.30 0.42 -0.86", "force_constant_eV/Å²": 13.6, "own_wavenumber_cm⁻¹": 514, "quartiles_cm⁻¹": [540, 540, 540]}, {"axis": "0.62 -0.60 -0.51", "force_constant_eV/Å²": 2.64, "own_wavenumber_cm⁻¹": 226, "quartiles_cm⁻¹": [190, 230, 250]}]}], "bonds_by_method_with_64_sites_and_one_k_point_Å": {"mean from O#1 to Ge#3 and Ge#4": {"r²SCAN": 1.776, "HSE06": 1.764}, "mean from N#2 to Ge#3, Ge#5 and Ge#6": {"r²SCAN": 1.958, "HSE06": 1.937}}, "host_crystal": {"primitive_cell_Å": ["0.0000 2.8289 -2.8289", "-2.8285 -2.8288 0.0000", "0.0000 2.8289 2.8289"], "supercell_matrices": {"64 sites": [[2, 4, 2], [2, 0, 2], [2, 0, -2]]}}, "run_times": ["r²SCAN relaxation, force constants and local modes, in VASP, in the small cell, on a 2×2×2 k-mesh (65 atoms): 21,732 s on 32 vCPUs (Intel Xeon).", "r²SCAN relaxation and displacements, in VASP, in the small cell (65 atoms): 2,796 s on 32 vCPUs (AMD EPYC).", "HSE06 relaxation and displacements, in VASP, in the small cell (65 atoms): 9,292 s on 32 vCPUs (AMD EPYC).", "PBEsol relaxation and displacements, in VASP, in the small cell (65 atoms): 2,652 s on 32 vCPUs (AMD EPYC).", "RPBE relaxation and displacements, in VASP, in the small cell (65 atoms): 2,934 s on 32 vCPUs (AMD EPYC).", "r²SCAN single point at another spin, in VASP, in the small cell (65 atoms): 199 s on 32 vCPUs (AMD EPYC)."]}